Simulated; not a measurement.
{"formula": "C9H10Cl2CuN2", "space_group": "P-1", "property": "relaxed structure and formation energy", "method": {"name": "r²SCAN+rVV10", "program": "dft", "known_error": "On molecular and organic crystals with hydrogen in our tests, none with a Hubbard U, it put 14 formation energies 0.1 eV per atom below their measured enthalpies, and made volumes 5% too small, on average. Its competing phases and elements may have used any of our builds. Put on one zero, their energies agreed within 0.13 meV per atom in nine of ten, but about one magnetic run in fifty ended in another state."}, "notes": ["The hull is built from a list of measured and predicted phases of these elements, in the same method. Most of those were relaxed by a learned potential and then loosely by DFT, which in a few left the potential's cell as it was.", "In our tests the cohesive energies of 22 transition metals missed by 0.4 eV per atom on average, and a compound carries its elements' errors in proportion.", "The formation energy leaves out zero-point energy, which matters with so much hydrogen.", "The cohesive energy is relative to free atoms, and not to free molecules.", "An organic compound can lie far above the hull and still keep, since its bonds change only over high barriers.", "The groups are judged by their atoms' distances, and leave out bonds to metals.", "A label such as N1 counts that element's sites, in the structure's order.", "The formation energy is relative to N₂ molecules, H₂ molecules, fcc Cu, graphite and Cl₂ molecules.", "Our list of phases has no other structure of this formula, so none was compared.", "r²SCAN binds monovalent Cu in halides too weakly against divalent Cu and the metal, by 0.3 to 0.5 eV for each Cu atom in our tests against measurement. So it makes the real CuCl, CuBr and CuI unstable, and halides with less Cu too stable.", "Without a U, the gap in r²SCAN+rVV10 of a compound with moments on an open d shell can be several times too narrow.", "r²SCAN+rVV10 can choose the wrong magnetic order, or give one to a crystal that really has none."], "structure": {"cell": {"a": 8.037, "b": 8.083, "c": 8.806, "alpha": 103.85, "beta": 101.65, "gamma": 101.06}, "sites": [["N", "2i", 0.0594, 0.2812, 0.0497], ["N", "2i", 0.2593, 0.7295, 0.1022], ["H", "2i", 0.0808, 0.7311, 0.4173], ["H", "2i", 0.1489, 0.3211, 0.8522], ["H", "2i", 0.1607, 0.3416, 0.3769], ["H", "2i", 0.1516, 0.0506, 0.2011], ["H", "2i", 0.3358, 0.359, 0.0956], ["H", "2i", 0.3939, 0.7844, 0.5596], ["H", "2i", 0.3948, 0.4206, 0.3912], ["H", "2i", 0.3878, 0.1207, 0.2113], ["H", "2i", 0.3793, 0.1974, 0.6004], ["H", "2i", 0.4803, 0.2388, 0.8969], ["Cu", "2i", 0.1646, 0.7423, 0.8817], ["C", "2i", 0.0391, 0.296, 0.9053], ["C", "2i", 0.137, 0.7214, 0.1876], ["C", "2i", 0.1813, 0.7379, 0.3519], ["C", "2i", 0.2316, 0.2991, 0.142], ["C", "2i", 0.2691, 0.3318, 0.3225], ["C", "2i", 0.2653, 0.1556, 0.218], ["C", "2i", 0.3575, 0.7693, 0.4309], ["C", "2i", 0.4275, 0.756, 0.1772], ["C", "2i", 0.4822, 0.7787, 0.3429], ["Cl", "2i", 0.1595, 0.9384, 0.745], ["Cl", "2i", 0.3123, 0.5743, 0.7546]], "relaxed_in": "r²SCAN+rVV10", "before_relaxation": {"source": "a measured one from the Crystallography Open Database", "space_group": "P-1", "cell": {"a": 7.691, "b": 8.73, "c": 8.959, "alpha": 98.69, "beta": 99.18, "gamma": 91.19}, "sites": [["N", "2i", 0.0681, 0.2932, 0.0713], ["N", "2i", 0.256, 0.7601, 0.0922], ["H", "2i", 0.0541, 0.7158, 0.3718], ["H", "2i", 0.1492, 0.3218, 0.8862], ["H", "2i", 0.149, 0.3579, 0.3745], ["H", "2i", 0.2118, 0.1064, 0.256], ["H", "2i", 0.3337, 0.3605, 0.1178], ["H", "2i", 0.3359, 0.7717, 0.511], ["H", "2i", 0.3555, 0.4147, 0.3876], ["H", "2i", 0.4185, 0.1632, 0.2691], ["H", "2i", 0.4333, 0.1818, 0.6172], ["H", "2i", 0.4903, 0.188, 0.8776], ["Cu", "2i", 0.1704, 0.7495, 0.8608], ["C", "2i", 0.0515, 0.2987, 0.9294], ["C", "2i", 0.1231, 0.7318, 0.1668], ["C", "2i", 0.1483, 0.7354, 0.3228], ["C", "2i", 0.2413, 0.3141, 0.1627], ["C", "2i", 0.257, 0.3475, 0.3316], ["C", "2i", 0.2962, 0.1912, 0.2583], ["C", "2i", 0.3157, 0.7685, 0.4054], ["C", "2i", 0.4174, 0.792, 0.1734], ["C", "2i", 0.4526, 0.7966, 0.3295], ["Cl", "2i", 0.1912, 0.9697, 0.7717], ["Cl", "2i", 0.2763, 0.5462, 0.7318]]}}, "values": {"formation_energy_eV_per_atom": -0.098, "energy_above_hull_meV_per_atom": 282, "cohesive_energy_eV_per_atom": 4.64, "band_gap_eV": 1.36, "gap_is_direct": false, "least_direct_gap_eV": 1.39, "density_g_per_cm3": 1.77, "volume_Å3_per_atom": 10.97, "magnetic_order": "antiferromagnetic", "kind_of_order_is_decided_in_this_method": true, "net_moment_μB_per_formula_unit": 0.0, "covalent_groups_of_non_metals_per_formula_unit": {"C9H10N2": 1}, "dimensions_of_bonding": 0, "is_polar": false, "nearest_neighbours_Å": {"H–C": 1.08, "N–C": 1.29, "N–Cu": 1.97, "Cu–Cl": 2.21}, "neighbours": {"N1 and N2": "2 C at 1.29 to 1.42 Å (118 to 120° apart) and 1 Cu at 1.97 to 2.00 Å", "H1, H2, H3, H4, H5, H6, H7, H8, H9 and H10": "1 C at 1.08 to 1.09 Å", "Cu": "2 N at 1.97 and 2.00 Å (82° apart) and 2 Cl at 2.21 and 2.22 Å [CuN₂Cl₂, with angles of 82 to 140°]", "C1 and C8": "1 H at 1.08 to 1.09 Å, 1 N at 1.29 to 1.33 Å and 1 C at 1.39 to 1.45 Å (N–C–C 118 to 122°)", "C2": "1 N at 1.35 Å and 2 C at 1.39 and 1.45 Å", "C3, C7 and C9": "1 H at 1.08 Å and 2 C at 1.39 Å (C–C–C 118 to 119°)", "C4": "1 H at 1.09 Å, 1 N at 1.42 Å and 2 C at 1.50 and 1.51 Å", "C5 and C6": "2 H at 1.08 Å (116 to 118° apart) and 2 C at 1.49 to 1.51 Å (C–C–C 60 to 61°)", "Cl1 and Cl2": "1 Cu at 2.21 to 2.22 Å"}, "lowest_mixture_of_other_formulas": [{"formula": "NH4Cl", "space_group": "P-43m", "share_of_atoms": 0.5, "formation_energy_eV_per_atom": -0.706, "structure_is_from": "the Materials Project"}, {"formula": "C", "share_of_atoms": 0.354}, {"formula": "CH4", "space_group": "I-43m", "share_of_atoms": 0.104, "formation_energy_eV_per_atom": -0.258, "structure_is_from": "the Materials Project"}, {"formula": "Cu", "share_of_atoms": 0.042}], "energy_above_that_mixture_meV_per_atom": 282}, "measured": ["Measured at 298 K: a = 7.691 Å, b = 8.730 Å, c = 8.959 Å, α = 98.69°, β = 99.18° and γ = 91.19° (Miao, Acta Crystallographica E, 2005; COD 2206943). The relaxed volume is 10.2% smaller. In the measured cell, the relaxed fractional coordinates put the farthest atom 0.73 Å from its measured place.", "Measured: volume 12.22 Å³/atom (298 K, diffraction)."], "notes_on_the_results": {"notes": ["DFT reaches this structure both by itself and after a learned potential has taken the relaxation's first steps. No distortion of lower symmetry was looked for, except any that an order of spins or orbitals brings, so the crystal may be unstable against one.", "Its volume ends 10% smaller and its cell's b ends 7% shorter than in the measured structure from which it began. The calculation leaves out thermal and zero-point expansion.", "The strongest bonds, judged by their lengths, form separate CuC₉N₂H₁₀Cl₂ groups, and the shortest contact between those is H–H at 2.20 Å. Between atoms other than H it is C–Cl at 3.31 Å.", "The band gap is indirect, from Γ to the zone-boundary point k = (0, 0.5, −0.5). The least direct gap lies at the zone-boundary point k = (0, 0, 0.5). Here k is in the reciprocal axes of the conventional cell."]}, "run_times": {"relaxation_and_ground_state": ["The learned potential PET-MAD, first guess at the structure, which DFT may not use (48 atoms): 24 s on 4 vCPUs (AMD EPYC).", "r²SCAN+rVV10 single point, 31 runs: from 7 s (48 atoms, 18 k-points, light settings) to 61 s (48 atoms, 64 k-points, spin-polarised, light settings) on 16 vCPUs, summing to 10 min.", "r²SCAN+rVV10 relaxation, 8 runs (spin-polarised): from 17 s (48 atoms, 3×3×3 k-mesh, 2 steps) to 2.9 min (96 atoms, 18 k-points, 18 steps) on 16 vCPUs (AMD EPYC), summing to 8.7 min.", "r²SCAN+rVV10 single point with band energies, 2 runs (48 atoms, 96 k-points, spin-polarised): 68 s (bands at 44 k-points) and 1.8 min (bands at 92 k-points) on 16 vCPUs (AMD EPYC).", "Together these used 5.8 vCPU-hours."]}}